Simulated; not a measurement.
{"formula": "LaMgSi", "space_group": "C2/m", "property": "plasma frequency and Fermi velocity", "method": {"name": "r²SCAN", "program": "The DFT code and BoltzTraP2 26.3.1", "known_error": "In our tests on 28 metals, its plasma frequencies missed the measured ones by 13% in the median and were mostly too high, most of all in the magnets Fe and FeSn, at 1.7 and 2.6 times the measured."}, "notes": ["BoltzTraP2 interpolated the bands from 2807 irreducible k-points. The sums over the Fermi surface are at 300 K, without spin–orbit coupling. The plasma frequency is Drude's, unscreened. All electrons are taken to have one mean free path λ, which isn't calculated. Correlations that make electrons heavier are left out."], "caution": "The crystal's structure or ground state is in some doubt; see the notes after the results.", "values": {"plasma_frequency_eV": 2.19, "rms_fermi_velocity_1e5_m_per_s": 3.4, "resistivity_times_mean_free_path_1e-16_ohm_m2": 37.8, "lowest_plasma_frequency_eV": 1.62, "highest_plasma_frequency_eV": 2.77, "resistivity_times_mean_free_path_along_best_axis_1e-16_ohm_m2": 26.0, "resistivity_times_mean_free_path_along_worst_axis_1e-16_ohm_m2": 60.0}, "structure": {"cell": {"a": 11.237, "b": 4.394, "c": 7.509, "beta": 126.64}, "sites": [["La", "4i", 0.071, 0, 0.3246], ["Mg", "4i", 0.3136, 0, 0.9171], ["Si", "4i", 0.3571, 0, 0.3245]], "relaxed_in": "r²SCAN", "starting_structure": "a calculated one from the Alexandria database"}, "ground_state": {"method": "r²SCAN", "program": "dft", "energy_above_hull_meV_per_atom": 66, "magnetic_order": "none"}, "notes_on_the_results": {"notes": ["The plasma frequency is 2.77 eV at 2° from the normal to the bc plane, 2.04 at 2° from c and 1.62 along b, with a root mean square of 2.19. On their own k-mesh, these sums have 0.40 states per eV and atom at the Fermi level.", "The resistivity times λ is 26.0 × 10⁻¹⁶ Ω m² at 2° from the normal to the bc plane, 41.4 at 2° from c and 60.0 along b, with a harmonic mean of 37.8.", "The remaining notes are on the crystal's structure and ground state.", "Another structure of this formula, one from Alexandria in space group I4/mmm, lies 42 meV per atom below the crystal."]}, "run_times": {"this_property": ["r²SCAN single point with band energies (6 atoms, 360 k-points, bands at 128 k-points): 11 s on 4 vCPUs (AMD EPYC).", "r²SCAN single point with band energies, 6 runs (6 atoms, 360 k-points): from 6 s (bands at 368 k-points) to 26 s (bands at 2,807 k-points) on 16 vCPUs, summing to 83 s.", "BoltzTraP2, band interpolation and Boltzmann transport, 4 runs (6 atoms): from 3 s (3 bands, 128 irreducible k-points) to 37 s (4 bands, 2,807 irreducible k-points) on 4 vCPUs (AMD EPYC), summing to 49 s.", "Together these used 26 vCPU-minutes."]}}